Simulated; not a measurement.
{"formula": "Y2Co3Ni", "space_group": "R-3m", "property": "surface energy and work function", "of": {"face": "(0 0 0 1)", "termination": "half a plane of Ni, with Y at 0.63 Å beneath it as cut"}, "method": {"name": "r²SCAN on a slab", "program": "dft", "known_error": "In our r²SCAN tests on four faces of Fe and Ni, work functions were 0.25 to 1.0 eV too low, and Fe's mean surface energy matched measurement; other magnets' are untested."}, "notes": ["The slab was started in the crystal's magnetic order, and no other was tried at the face.", "The surface stress is rough: in our test on one face of a metal, it went from 0.8 to 1.9 N/m with the mesh and the thickness.", "The moments are sizes, for each element's outermost atoms, however deep those lie. Each is within a sphere whose radius is about 0.4 of its atom's shortest bond, so a change in that bond at the face changes the value by that alone.", "The cut leaves half of one plane on each side, and a face that ends in a whole plane can have very different values.", "The cut breaks 28.5 Y–Co (3.17 Å), 14.2 Co–Ni (2.63 Å), 14.2 Y–Ni (2.92 Å) and 14.2 Y–Y (3.11 Å) bonds per nm², for the two new faces together.", "The slab is bare and stoichiometric. A learned potential (PET-OMat) chose its cut and starting positions, from which r²SCAN relaxed it. A reconstruction may have been missed, and no other thickness was tried.", "The remaining notes are on the crystal's structure and ground state.", "r²SCAN puts the magnetic metals Cr, Fe and Co too low in energy beside many of their compounds, so one that has been made can seem unstable, most of all where that element is among its competing phases.", "r²SCAN can give a metal moments that are too large, or that the real one lacks, and can choose the wrong order."], "values": {"surface_energy_J_per_m2": 1.43, "work_function_eV": 2.94, "tensile_surface_stress_averaged_over_directions_N_per_m": 2.9, "outer_atoms_move_out_from_slab_middle_A": {"Ni": -0.34}, "moment_within_spheres_of_topmost_atoms_μB": {"Co": 1.65}, "their_moment_within_spheres_in_the_crystal_μB": {"Co": 1.57}}, "structure": {"cell": {"a": 4.932, "c": 13.248}, "sites": [["Y", "6c", 0, 0, 0.3806], ["Co", "9d", 0.5, 0, 0.5], ["Ni", "3a", 0, 0, 0]], "relaxed_in": "r²SCAN", "starting_structure": "a calculated one from the Alexandria database", "slab": {"atoms": 36, "thickness_A": 13.2, "surface_cell": {"a": 4.93, "b": 8.54, "gamma": 90.0}}}, "ground_state": {"method": "r²SCAN", "program": "dft", "energy_above_hull_meV_per_atom": 33, "magnetic_order": "ferromagnetic"}, "notes_on_the_results": {"notes": ["Another cut of this face gives 1.46 J/m², as the mean of its two sides."]}, "run_times": {"this_property": ["The learned potential PET-OMat, first guess at the structure, which DFT may not use (6 atoms): 6 s on 4 vCPUs (AMD EPYC).", "The learned potential PET-OMat, screening and relaxations of candidate slabs, 3 runs (at most 96 atoms): from 43 s (1 face) to 6.1 min (12 faces) on 16 vCPUs, summing to 8.2 min.", "r²SCAN relaxation in a fixed cell, 7 runs (spin-polarised, cell with vacuum): from 29 s (18 atoms, 64 k-points, 4 steps) to 3.9 min (36 atoms, 35 k-points, 10 steps) on 16 vCPUs (AMD EPYC), summing to 12 min.", "r²SCAN single point, 14 runs (spin-polarised): from 21 s (6 atoms, 1,815 k-points) to 5.8 min (36 atoms, 64 k-points, cell with vacuum) on 16 vCPUs, summing to 22 min.", "Together these used 11 vCPU-hours.", "These runs were for 7 cuts of its faces together."]}}